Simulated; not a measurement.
{"formula": "K2WCl2F4", "space_group": "C2/m", "property": "band gap", "method": {"name": "HSE06, without phonons or spin–orbit coupling", "program": "dft", "known_error": "In our one test on a magnet of a 4d or 5d metal HSE06's gap was about 2 eV wider than the measured one, and in 44 magnetic insulators of 3d metals it missed by 0.7 eV on average."}, "notes": ["Whether the gap is direct is judged in the zone of the magnetic cell, which is twice as large as the crystal's primitive cell and folds its bands.", "Spin–orbit coupling, which is left out, may change this gap.", "An atomic sphere holds only a third to three quarters of a 4d or 5d ion's spin.", "The remaining notes are on the crystal's structure and ground state.", "The gap in r²SCAN+U may be too narrow, but a U on Mo or W can also open a gap in a crystal that is really a metal.", "The magnetic orders were compared without spin–orbit coupling, which is strong on W, and can change which is lowest.", "r²SCAN+U can choose the wrong magnetic order, or give one to a crystal that really has none."], "caution": "The crystal's structure or ground state is in some doubt; see the notes after the results.", "values": {"band_gap_eV": 2.49, "gap_type": "direct", "least_direct_gap_eV": 2.49, "band_gap_with_spin_orbit_eV": null, "sizes_of_the_largest_moments_within_atomic_spheres_μB": {"W": 0.88}}, "structure": {"cell": {"a": 11.896, "b": 5.975, "c": 5.042, "beta": 93.68}, "sites": [["K", "4i", 0.362, 0, 0.3477], ["W", "2a", 0, 0, 0], ["Cl", "4i", 0.1869, 0, 0.8222], ["F", "8j", 0.0493, 0.2371, 0.2472]], "relaxed_in": "r²SCAN+U (U = 3 eV on W)", "starting_structure": "a calculated one from the Alexandria database"}, "ground_state": {"method": "r²SCAN+U", "program": "dft", "energy_above_hull_meV_per_atom": 0, "band_gap_eV": 2.68, "band_gap_with_spin_orbit_eV": 2.67, "magnetic_order": "antiferromagnetic", "kind_of_order_is_decided_in_this_method": false}, "notes_on_the_results": {"notes": ["HSE06 with spin–orbit coupling isn't set up here for magnets. The change that the coupling makes in r²SCAN+U would leave a gap of 2.48 eV, but what it does to this partly filled shell there needn't hold in HSE06.", "The remaining notes are on the crystal's structure and ground state.", "The lowest calculated mixture of competing phases rests on the fitted energy of W, with which that metal's compounds are usually off by 0.1 eV for each of its atoms, and seldom by over 0.3. Alloys and other metal-rich compounds of W are left out in r²SCAN+U, and one of them might lower the mixture.", "The magnetic order is undecided, since the lowest states are too close to rank with confidence.", "The gap depends on the order: in r²SCAN+U and on the same k-points, another state, with a net moment of 2.0 μB per formula unit, has a gap that is 0.14 eV narrower."]}, "run_times": {"this_property": ["HSE06 single point with band energies, 2 runs (18 atoms, 24 k-points, bands at 4 k-points, spin-polarised): 22 to 31 s each on 16 vCPUs (AMD EPYC).", "PBEsol+U single point, 2 runs (18 atoms, 8 k-points, spin-polarised): 11 to 13 s each on 4 vCPUs (Intel Xeon).", "PBEsol+U search for the lowest filling of the orbitals (18 atoms, 8 k-points, spin-polarised, light settings): 24 s on 4 vCPUs (AMD EPYC).", "Together these used 17 vCPU-minutes."]}}